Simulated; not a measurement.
{"formula": "La8PdIn2", "space_group": "Immm", "property": "Bader charges", "method": {"name": "r²SCAN, with Bader's analysis of the density", "program": "our DFT code", "known_error": "In our tests on over 100 crystals, our DFT code's and VASP's mean charges of an element differed by 0.01 e in the median, and by about 0.3 e at most, in perchlorates, where our DFT code's match a calculation with all the electrons."}, "notes": ["Sites are numbered by element in the order of the structure's list, and are given only where an element's atoms differ by 0.05 e or more.", "A Bader charge is not an oxidation state: in a salt it's usually smaller, and in an alloy it also counts how the atoms share the space.", "Our own script averages the atoms' charges, and gives any maximum of the density on a bond between two like atoms of a non-metal or metalloid to those atoms.", "Electrons between the atoms, as in an electride, count as an atom's unless the density has a maximum there."], "structure": {"cell": {"a": 5.655, "b": 7.284, "c": 17.119}, "sites": [["La", "4g", 0, 0.2497, 0], ["La", "4i", 0, 0, 0.204], ["La", "8l", 0, 0.236, 0.3698], ["Pd", "2b", 0, 0.5, 0.5], ["In", "4j", 0.5, 0, 0.316]], "relaxed_in": "r²SCAN", "starting_structure": "a calculated one from the Alexandria database"}, "values": {"mean_charges_e": {"La": 0.69, "Pd": -2.03, "In": -1.75}, "charges_of_unlike_sites_e": {"La1": 0.76, "La2": 0.57, "La3": 0.72}, "mean_basin_volumes_Å3": {"La": 30.0, "Pd": 33.4, "In": 39.6}}, "ground_state": {"method": "r²SCAN", "program": "our DFT code", "energy_above_hull_meV_per_atom": 58, "magnetic_order": "none"}, "run_times": {"this_property": ["Our DFT code, r²SCAN single point with Bader charges (11 atoms, 240 k-points): 43 s on 4 vCPUs (AMD EPYC)."]}}